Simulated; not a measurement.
{"formula": "CuHg2BS4", "space_group": "I-4", "property": "point defect", "of": {"defect": "S vacancy"}, "method": {"name": "HSE06 supercell at one k-point, with the atoms held where r²SCAN left them after a search in PBEsol, and corrected for its size", "program": "VASP 6.6.1, with our DFT code for the band gap and the permittivities, our DFT code for the step to the valence-band top, and pydefect 0.10.1 for the correction", "known_error": "Seven anion vacancies' levels were 0.5 eV from measured ones on average. Any check of this hybrid's levels against measurement, here or in the notes, used r²SCAN's step from the supercell's highest filled level to the valence-band top. None was repeated with the hybrid's own step, which is used here. That step is calculated in our DFT code, and is taken to be the same in VASP."}, "notes": ["Charges from +2 to 0 were calculated, in a supercell of 48 atoms whose images lie 10.1 Å apart. There, at one mean-value k-point, away from Γ, VASP relaxed eight defect structures with PBEsol, and then, with r²SCAN, the best at each charge that the defect held. A relaxation stops, often at its first step in the second functional, once it is predicted to gain under 4 meV more in the first or 8 meV in the second, and that gain is counted. One that runs out of steps may have up to 50 meV left. The size correction (after Kumagai and Oba) uses a static permittivity of 17.2 to 19.8 by axis, from our DFT code's perturbation theory with r²SCAN. That functional gives this crystal a direct gap of only 0.44 eV, so the permittivity is a rough one, from a coarse k-mesh that avoids the points of high symmetry.", "Only the nearest neighbours are listed, so longer bonds may be left out.", "The remaining notes are on the crystal's structure and ground state.", "r²SCAN puts Cu's and Ag's filled d levels too high, so such a compound's gap is typically 0.6 to 1.1 eV too narrow, and can close."], "caution": "Some of these results are doubtful; see the notes after them.", "values": {"host_band_gap_eV": 1.25, "stable_charges": [2, 0], "further_charges_may_be_stable": true, "transition_levels": [{"charges": "+2/0", "above_valence_band_eV": 0.39, "below_conduction_band_eV": 0.86}]}, "structure": {"cell": {"a": 5.493, "c": 10.195}, "sites": [["Cu", "2a", 0, 0, 0], ["Hg", "2b", 0, 0, 0.5], ["Hg", "2c", 0, 0.5, 0.25], ["B", "2d", 0, 0.5, 0.75], ["S", "8g", 0.1786, 0.2794, 0.8638]], "relaxed_in": "r²SCAN", "starting_structure": "a calculated one from the Alexandria database"}, "ground_state": {"method": "r²SCAN", "program": "our DFT code", "energy_above_hull_meV_per_atom": 34, "magnetic_order": "none"}, "notes_on_the_results": {"notes": ["VASP then ran HSE06 on two of the defect's structures and on the perfect cell, with the atoms held. Those are the states that were stable in r²SCAN or might become so, and the hybrid hasn't tested any other charge. The valence-band top is the perfect cell's highest level, moved by HSE06's own step from its k-point to the true top, and the gap of 1.3 eV is HSE06's by our DFT code. These values leave out spin–orbit coupling, which hardly changes the ground state's gap. The step from the perfect cell's highest filled level to the valence-band top is 0.19 eV, by two HSE06 runs in our DFT code on r²SCAN's structures: the perfect supercell at its one k-point, and the crystal's own cell on a k-mesh. Having only one k-point shifts that level, usually downwards through the exact exchange, and counting the step from it cancels that error.", "As the Fermi level rises through the gap, the defect's charge goes from +2 to 0. (+2/0) lies 0.39 eV above the valence-band top and 0.86 eV below the conduction-band bottom. It takes more than one electron at once, and there the charge +1 lies at most 0.39 eV higher (which is what a free hole adds to the charge of 0), so the size of any negative U isn't known. No negative state was found to be stable in the gap.", "Counting from the valence-band top, the study from r²SCAN's energies, in the same gap, has (+2/0) at 0.30 eV.", "At a charge of +2, its nearest B (at first 1.94 Å away) moves about 0.55 Å outwards, and its nearest Cu (at first 2.29 Å away) moves about 0.55 Å outwards. At a charge of 0, one Hg atom nearby moves 1.2 Å towards the site, and then has 1 Hg at 2.67 Å, 3 S at 2.72 to 3.26 Å and 1 Cu at 2.88 Å.", "No run was made at a negative charge, since the search stops where PBEsol shows no level of the defect's own for more electrons, so such a state isn't ruled out."]}, "run_times": {"this_property": ["Our DFT code, HSE06 single point with band energies (8 atoms, 5×5×5 k-mesh, bands at 2 k-points): 1.9 min on 16 vCPUs (Intel Xeon).", "Our DFT code, r²SCAN single point with band energies (8 atoms, 128 k-points, bands at 4 k-points): 4 s on 4 vCPUs (AMD EPYC 9R45).", "Our DFT code, r²SCAN DFPT permittivity and Born charges with their ground state (8 atoms, 4×4×4 k-mesh): 3.5 min on 4 vCPUs (AMD EPYC 9R14).", "Our DFT code, r²SCAN DFPT Γ-point phonons with their ground state (8 atoms, 4×4×4 k-mesh): 15 min on 4 vCPUs (AMD EPYC 9R45).", "pydefect, finite-size charge corrections, 7 runs: 2 to 3 s each on 4 vCPUs, summing to 18 s.", "Our DFT code, HSE06 single point of the perfect supercell for the step to the valence-band top (48 atoms, 1 k-point): 22 s on 16 vCPUs (Intel Xeon).", "Our DFT code, HSE06 single point with band edges for the step to the valence-band top (8 atoms, 125 k-points): 21 s on 16 vCPUs (Intel Xeon).", "Its runs, timed or not, include those on the perfect crystal, and the semilocal search for the defect's structures."]}}